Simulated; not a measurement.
{"property": "binding energies and charge levels of a defect pair", "host": "silicon", "formula": "Si", "space_group": "Fd-3m", "defect": "Ge on a site of Si next to Zn on a site of Si", "symbol": "Ge_Si–Zn_Si", "method": "The defects' values and the gaps are calculated by DFT, and not measured. The main ones are the hybrid HSE06's, with r²SCAN's beside them where those were obtained. The program is the DFT code, a plane-wave PAW code, at 420 eV, with one mean-value k-point in each supercell. In every functional the cell is held at r²SCAN's lattice, and the host's sites and the distances between them are r²SCAN's. At each charge r²SCAN relaxed many starts in the small cell (sites, bonds made or broken, spins and random moves), and the best of those in the main cell. HSE06 then relaxed the best few at the charges that might be stable, with further starts where a carrier might settle on one atom. In the main cell the lowest states' energies add r²SCAN's change from that k-point to a 2×2×2 mesh. Charged cells have Kumagai and Oba's correction (Phys. Rev. B 89, 195205), by our own code, with the static permittivity. Band edges are the perfect crystal's in the same functional, a hybrid's from a coarse mesh plus r²SCAN's change to a fine one, and they aren't shifted to the measured gap. As a check of the size, r²SCAN's lowest structures were relaxed again in the large cell. There is no spin–orbit coupling, dispersion term or vibrational energy. Each run's spin is collinear and fixed. Open shells with no net spin were tried only on dangling bonds in a covalent crystal, or where some moments had turned over by themselves. Holes on separate anions were mostly tried only with parallel spins, so their net spin is undecided.", "known_error": "Against 60 measured levels of pairs, most of them in Si and none a deep one in an oxide, this method's HSE06 missed by 0.09 eV on average and by at most 0.42, so close levels or spins may be in the wrong order, and 14 of the 60 came out metastable or at or beyond a band's edge. Against 18 measured binding energies HSE06 missed by 0.21 eV on average and by at most 0.74, nearly always binding too strongly. Other functionals' values weren't checked against measurements. Levels in wide-gap oxides and nitrides are probably less sure, since they move with the share of exact exchange. The large cell moved about 95% of r²SCAN's levels and bindings by 0.09 eV or less, though it tends to move a layered host's further. Searching 61 defects again, with three times the random moves, found a lower state in HSE06 for 5 of them, by 0.2 to 0.5 eV, and at 7 of 183 stable charges.", "definitions": "The two parts are nearest neighbours of their kinds of site, and an interstitial lies beside its partner or on an atom beside it. A binding energy is the separate parts' energy less the pair's, so it's positive where they attract. At a fixed charge the parts share it in the cheapest way that their counted states allow, which may leave a hole (h⁺) or an electron (e⁻) to the crystal. At a given Fermi level each has its own stable charge, and electrons come and go at that level. A neutral defect is the lowest of its neutral state and its charged ones with their carriers given to the crystal, at the band's edge or self-trapped. Each charge has the lowest sites, shape and spin that were found for it, so a level may join states on unlike sites. Levels are thermodynamic. Stable charges, structures and unlabelled values are HSE06's. A level at or just beyond an edge is of a localised state, and may lie inside the real gap, above all where HSE06's is too narrow. Another functional's values are for the same charges, from its own valence band, and may lie outside its own gap. They're left out where no such state was obtained in it, or its lowest isn't counted. A state isn't counted if a carrier has over 30% of its weight spread on the far half of the atoms, so shallow, hydrogen-like levels are missing, and such a donor or acceptor shows as charged across the gap. Nor is one in which the host breaks down at an extreme charge, by joining its anions with more holes than the parts bring or by further atoms leaving their sites, though most that have a milder charge's shape do count, as do most pairs with v_O at +2. Such states weren't searched in full. A state's energy is its cell's less the perfect cell's, with its electrons exchanged at the valence band's top and no reservoir for its atoms. Its nearest atoms are in Å from its middle. An atom's moment is the spin in its share of the cell, which can be a neighbour's dangling bond's. A small v is a vacancy.", "notes_with_values_in_HSE06_unless_they_name_another_method": ["Some of these results are doubtful; see the notes after them."], "band_gap_eV": {"HSE06": 1.14, "r2SCAN": 0.77}, "binding_energies": {"at_fixed_charge": [{"reaction": "Ge_Si(0) + Zn_Si(+1) → Ge_Si–Zn_Si(+1)", "binding_eV": {"HSE06": 0.11}}, {"reaction": "Ge_Si(0) + Zn_Si(0) → Ge_Si–Zn_Si(0)", "binding_eV": {"HSE06": 0.1, "r2SCAN": 0.08, "r2SCAN_in_the_large_cell": 0.08}}, {"reaction": "Ge_Si(0) + Zn_Si(-1) → Ge_Si–Zn_Si(-1)", "binding_eV": {"HSE06": 0.1, "r2SCAN": 0.08, "r2SCAN_in_the_large_cell": 0.08}}, {"reaction": "Ge_Si(0) + Zn_Si(-2) → Ge_Si–Zn_Si(-2)", "binding_eV": {"HSE06": 0.06, "r2SCAN": 0.05, "r2SCAN_in_the_large_cell": 0.05}}], "by_fermi_level_in_HSE06": [{"fermi_level": "the valence band's top", "reaction": "Ge_Si(0) + Zn_Si(0) → Ge_Si–Zn_Si(+1) + e⁻", "binding_eV": {"HSE06": 0.12}}, {"fermi_level": "mid-gap", "reaction": "Ge_Si(0) + Zn_Si(-1) → Ge_Si–Zn_Si(-1)", "binding_eV": {"HSE06": 0.1}}, {"fermi_level": "the conduction band's bottom", "reaction": "Ge_Si(0) + Zn_Si(-2) → Ge_Si–Zn_Si(-2)", "binding_eV": {"HSE06": 0.06}}], "between_neutral_defects_in_HSE06": {"binding_eV": {"HSE06": 0.1}, "with_their_carriers_in_the_crystal": []}, "further_apart_in_r2SCAN": {"charge": -2, "about": "Some pairings beyond nearest neighbours, on the nearest pair's kinds of site, each relaxed once at its spin, with no search. A negative energy means that it's bound more strongly.", "pairings": [{"sites_apart_Å": 3.85, "energy_above_the_nearest_pair_eV": {"r2SCAN": 0.06}}, {"sites_apart_Å": 4.52, "energy_above_the_nearest_pair_eV": {"r2SCAN": 0.03}}, {"sites_apart_Å": 5.45, "energy_above_the_nearest_pair_eV": {"r2SCAN": 0.04}}]}}, "stable_charges_in_HSE06": [1, 0, -1, -2], "charge_transition_levels": [{"transition": "(+1/0)", "above_valence_band_eV": {"HSE06": 0.02}, "below_conduction_band_in_HSE06_eV": 1.12}, {"transition": "(0/-1)", "above_valence_band_eV": {"HSE06": 0.32, "r2SCAN": 0.19, "r2SCAN_in_the_large_cell": 0.2}, "below_conduction_band_in_HSE06_eV": 0.83}, {"transition": "(-1/-2)", "above_valence_band_eV": {"HSE06": 0.67, "r2SCAN": 0.48, "r2SCAN_in_the_large_cell": 0.49}, "below_conduction_band_in_HSE06_eV": 0.48}], "parts_alone": {"Ge_Si": {"stable_charges_in_HSE06": [0], "charge_transition_levels": []}, "Zn_Si": {"stable_charges_in_HSE06": [0, -1, -2], "charge_transition_levels": [{"transition": "(0/-1)", "above_valence_band_eV": {"HSE06": 0.32, "r2SCAN": 0.18, "r2SCAN_in_the_large_cell": 0.2}, "below_conduction_band_in_HSE06_eV": 0.83}, {"transition": "(-1/-2)", "above_valence_band_eV": {"HSE06": 0.63, "r2SCAN": 0.45, "r2SCAN_in_the_large_cell": 0.46}, "below_conduction_band_in_HSE06_eV": 0.52}], "levels_at_or_just_beyond_an_edge_in_HSE06": [{"transition": "(+1/0)", "above_valence_band_eV": {"HSE06": 0.01, "r2SCAN": -0.06, "r2SCAN_in_the_large_cell": -0.04}, "below_conduction_band_in_HSE06_eV": 1.14}]}}, "states": [{"method": "HSE06, with r²SCAN's change to the finer mesh in its energy", "charge": 2, "stable_for_fermi_levels_eV": null, "net_spin_μB": 0, "structure": "One Ge lies on a 4-fold site of Si, with 3 Si at 2.36 to 2.40 Å and 1 Zn at 2.60 Å. One Zn lies on a 4-fold site of Si, with 3 Si at 2.31 to 2.48 Å and 1 Ge at 2.60 Å. Those two atoms are 2.60 Å apart.", "energy_eV": {"HSE06": -6339.56}, "of_which_Kumagai_Oba_correction_eV": 0.308}, {"method": "HSE06, with r²SCAN's change to the finer mesh in its energy", "charge": 1, "stable_for_fermi_levels_eV": [0.0, 0.02], "net_spin_μB": 3, "structure": "One Zn lies on a 4-fold site of Si, with 3 Si at 2.44 to 2.49 Å and 1 Ge at 2.50 Å. One Ge lies on a 4-fold site of Si, with 3 Si at 2.39 Å and 1 Zn at 2.50 Å. Those two atoms are 2.50 Å apart. Its largest moments, in μB, are 0.41 on Zn, 0.32 on Si, 0.27 on Ge, 0.26 on Si and 0.25 on Si.", "energy_eV": {"HSE06": -6339.847}, "of_which_Kumagai_Oba_correction_eV": 0.094, "nearest_atoms": ["Zn -0.71 -0.72 -0.74", "Ge 0.71 0.72 0.74", "Si -0.73 2.06 2.07", "Si 2.06 -0.73 2.07", "Si 2.06 2.06 -0.71", "Si 0.73 -2.13 -2.11", "Si -2.13 0.74 -2.10", "Si -2.12 -2.12 0.75"], "next_state_found": {"method": "HSE06, with r²SCAN's change to the finer mesh in its energy", "higher_by_eV": {"HSE06": 0.05}, "net_spin_μB": 1, "structure": "One Zn lies on a 4-fold site of Si, with 3 Si at 2.32 to 2.44 Å and 1 Ge at 2.66 Å. One Ge lies on a 4-fold site of Si, with 3 Si at 2.36 to 2.39 Å and 1 Zn at 2.66 Å. Those two atoms are 2.66 Å apart. Its largest moments, in μB, are 0.19 on Si, 0.17 on Si and 0.13 on Zn."}}, {"method": "HSE06, with r²SCAN's change to the finer mesh in its energy", "charge": 0, "stable_for_fermi_levels_eV": [0.02, 0.32], "net_spin_μB": 2, "structure": "One Zn lies on a 4-fold site of Si, with 3 Si at 2.33 to 2.44 Å and 1 Ge at 2.50 Å. One Ge lies on a 4-fold site of Si, with 3 Si at 2.37 to 2.40 Å and 1 Zn at 2.50 Å. Those two atoms are 2.50 Å apart. Its largest moments, in μB, are 0.26 on Zn, 0.26 on Ge, 0.24 on Si and 0.24 on Si.", "energy_eV": {"HSE06": -6339.826}, "of_which_Kumagai_Oba_correction_eV": 0, "nearest_atoms": ["Zn 0.75 0.75 0.67", "Ge -0.75 -0.75 -0.67", "Si 2.07 2.07 -0.73", "Si -2.10 -2.10 0.72", "Si 0.69 -2.07 -2.05", "Si -2.07 0.69 -2.05", "Si -0.76 2.02 2.10", "Si 2.02 -0.76 2.10"], "next_state_found": {"method": "HSE06, with r²SCAN's change to the finer mesh in its energy", "higher_by_eV": {"HSE06": 0.06}, "net_spin_μB": 0, "structure": "One Ge lies on a 4-fold site of Si, with 3 Si at 2.36 to 2.39 Å and 1 Zn at 2.68 Å. One Zn lies on a 4-fold site of Si, with 3 Si at 2.33 to 2.36 Å and 1 Ge at 2.68 Å. Those two atoms are 2.68 Å apart."}}, {"method": "HSE06, with r²SCAN's change to the finer mesh in its energy", "charge": -1, "stable_for_fermi_levels_eV": [0.32, 0.67], "net_spin_μB": 1, "structure": "One Ge lies on a 4-fold site of Si, with 3 Si at 2.38 to 2.39 Å and 1 Zn at 2.55 Å. One Zn lies on a 4-fold site of Si, with 3 Si at 2.34 to 2.35 Å and 1 Ge at 2.55 Å. Those two atoms are 2.55 Å apart. Its largest moments, in μB, are 0.31 on Ge and 0.13 on Zn.", "energy_eV": {"HSE06": -6339.51}, "of_which_Kumagai_Oba_correction_eV": 0.09, "nearest_atoms": ["Ge -0.74 0.73 0.74", "Zn 0.74 -0.73 -0.74", "Si 2.03 0.75 -2.03", "Si 2.02 -2.00 0.77", "Si -0.77 -2.00 -2.02", "Si -2.09 -0.69 2.09", "Si -2.08 2.08 -0.70", "Si 0.70 2.08 2.08"]}, {"method": "HSE06, with r²SCAN's change to the finer mesh in its energy", "charge": -2, "stable_for_fermi_levels_eV": [0.67, 1.14], "net_spin_μB": 0, "structure": "One Ge lies on a 4-fold site of Si, with 3 Si at 2.38 Å and 1 Zn at 2.39 Å. One Zn lies on a 4-fold site of Si, with 3 Si at 2.34 to 2.35 Å and 1 Ge at 2.39 Å. Those two atoms are 2.39 Å apart.", "energy_eV": {"HSE06": -6338.843}, "of_which_Kumagai_Oba_correction_eV": 0.375, "nearest_atoms": ["Ge -0.69 0.70 0.69", "Zn 0.69 -0.70 -0.69", "Si 2.02 -2.02 0.72", "Si -0.72 -2.01 -2.02", "Si 2.01 0.72 -2.01", "Si -2.09 2.09 -0.63", "Si 0.63 2.09 2.09", "Si -2.09 -0.63 2.09"]}], "search": {"charges_tried": [-4, -3, -2, -1, 0, 1, 2, 3, 4], "r2SCAN_relaxations_in_the_small_cell": 289, "r2SCAN_relaxations_in_the_main_cell": 21, "HSE06_relaxations": 14}, "host_crystal": {"lattice": "relaxed in r²SCAN", "primitive_cell_Å": ["0.0000 2.7221 -2.7221", "-2.7221 -2.7221 0.0000", "0.0000 2.7221 2.7221"], "atoms_Å": ["Si -2.0415 0.6805 -2.0416", "Si -0.6805 2.0416 2.0416"], "static_permittivity_in_r2SCAN_xx_yy_zz": [11.7, 11.7, 11.7], "supercells": {"small": {"atoms": 64, "nearest_image_Å": 10.9}, "main": {"atoms": 216, "nearest_image_Å": 16.3, "matrix": [[-3, -6, -3], [-3, 0, 3], [-3, 0, -3]], "k_point": [0.23, -0.23, -0.25]}, "large": {"atoms": 512, "nearest_image_Å": 21.8}}}, "notes_on_the_results": {"notes_with_values_in_HSE06_unless_they_name_another_method": ["Ge_Si–Zn_Si(+1) has another spin within 0.1 eV, so its spin is undecided.", "Ge_Si–Zn_Si(0) has another spin within 0.1 eV, so its spin is undecided.", "Zn_Si(+1) has another spin within 0.1 eV, so its spin is undecided."]}, "run_times": ["search of many r²SCAN relaxations, four at a time, in the small cell, 12 runs (64 atoms): 323 to 988 s each on 16 vCPUs (AMD EPYC).", "r²SCAN relaxation, in the main cell, 25 runs: 70 to 649 s each on 8 vCPUs (AMD EPYC, Intel Xeon).", "HSE06 band edges, in the primitive cell (2 atoms): 7 s on 32 vCPUs (AMD EPYC).", "r²SCAN band edges, in the primitive cell, 2 runs (2 atoms): 6 to 14 s each on 32 vCPUs (AMD EPYC).", "HSE06 relaxation, in the main cell, 15 runs: 7 to 34 s each on one H100.", "r²SCAN single point, in the main cell on 2×2×2 k-points, 24 runs: 87 to 348 s each on 16 vCPUs (AMD EPYC, Intel Xeon).", "r²SCAN single point, in the main cell, 9 runs: 59 to 153 s each on 8 vCPUs (AMD EPYC).", "r²SCAN relaxation, in the large cell: 113 s on 32 vCPUs (AMD EPYC).", "r²SCAN relaxation, in the large cell, 5 runs: 10 to 19 s each on one H100."]}